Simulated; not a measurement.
{"series": "TiCpCl3* + SiCl3* → TiCpCl2* + SiCl4* (Cp is cyclopentadienyl, C5H5), on the clean faces of conductors", "what_changes": "the face", "about": "These values are gathered from the members' own records, and the series may have further members that aren't given here. A pair of members is compared in the methods that have both. The methods disagree on it if two put it in opposite orders, each by more than any stated margin, and it's otherwise too close to tell if one is within that margin. Signs are counted likewise. A percentage is null where the mean size is within the margin. Agreement between methods doesn't show that they're right.", "quantities": [{"quantity": "the reaction's energy, in eV", "methods_and_checks": ["Plane-wave PAW DFT. rev-vdW-DF2 made the structures and vibrations, from starts that learned potentials proposed, and r²SCAN+rVV10, optB88-vdW and RPBE are single points on those structures. optB88-vdW is close kin to rev-vdW-DF2, so their agreement shows little, and RPBE has no dispersion, so it binds large fragments too weakly. A star marks what is adsorbed. Each fragment is alone in its cell on a clean face, where a film that grows is crowded and rough. Energies are electronic, with no zero-point energy unless they say so. Against 9 binding energies of H, O and small molecules on Ru, Rh and Ir, derived from measurements, the mean absolute error was 0.33 eV (29% of the mean size) in rev-vdW-DF2, 0.49 (43%) in r²SCAN+rVV10, 0.33 (29%) in optB88-vdW and 0.29 (25%) in RPBE. In rev-vdW-DF2, all of them were too strong. RPBE's error is mostly that of NH₃ and two alkanes, which it binds too weakly or not at all. In rev-vdW-DF2, 7 differences between them of over 0.2 eV (0.61 on average) were 25% off, and 100% had the right sign. So rev-vdW-DF2 missed our pass mark (0.2 eV and 25%, with differences under 50% off and 85% right in sign). Trends between faces are barely tested. No measured case had a halogen, a precursor or a large ligand, or was on Mo or a compound. In all 26 whole reactions that were checked against tabulated enthalpies (of metal halides, carbonyls and RuO₄), all four methods put the way from the gaseous precursor to the film too far uphill, by a mean 1.6 to 1.9 eV a molecule (47% to 57% of the mean size). Their spread doesn't show this error, and how it's shared among the steps is unknown."], "members": [{"member": "C49-TiSi₂(021)", "note": "TiCpCl3* is taken as it lands from the gas, with no full bond from its Ti to the slab. A form with one may be much lower, and may be the one in which it lands on another face. SiCl4* is taken as it lands from the gas, with no full bond from its Si to the slab. A form with one may be much lower, and may be the one in which it lands on another face. TiCpCl2* moves an atom of the slab by 1.26 Å, so it doesn't simply lie on the face as that was cut.", "rev-vdW-DF2": -0.73, "r²SCAN+rVV10": -0.55, "optB88-vdW": -0.73, "RPBE": -0.72}, {"member": "C54-TiSi₂(111)", "note": "TiCpCl3* is taken as it lands from the gas, with no full bond from its Ti to the slab. A form with one may be much lower, and may be the one in which it lands on another face. SiCl4* is taken as it lands from the gas, with no full bond from its Si to the slab. A form with one may be much lower, and may be the one in which it lands on another face.", "rev-vdW-DF2": 0.44, "r²SCAN+rVV10": 0.32, "optB88-vdW": 0.46, "RPBE": 0.43}, {"member": "C54-TiSi₂(131)", "note": "SiCl4* is taken as it lands from the gas, with no full bond from its Si to the slab. A form with one may be much lower, and may be the one in which it lands on another face.", "rev-vdW-DF2": 1.05, "r²SCAN+rVV10": 0.84, "optB88-vdW": 0.98, "RPBE": 0.46}, {"member": "TiSi(210)", "note": "SiCl4* is taken as it lands from the gas, with no full bond from its Si to the slab. A form with one may be much lower, and may be the one in which it lands on another face.", "rev-vdW-DF2": 1.23, "r²SCAN+rVV10": 1.06, "optB88-vdW": 1.28, "RPBE": 0.69}, {"member": "Ti₅Si₃(0001)", "note": "TiCpCl3* is taken as it lands from the gas, with no full bond from its Ti to the slab. A form with one may be much lower, and may be the one in which it lands on another face. TiCpCl3* has no spin in r²SCAN+rVV10, which would make the slab a stronger magnet. Its energy includes rev-vdW-DF2's change with spin less the clean slab's, of -0.01 eV. TiCpCl3* had the program's warning on its electronic state: unconfirmed state. SiCl3* has no spin in r²SCAN+rVV10, which would make the slab a stronger magnet. Its energy includes rev-vdW-DF2's change with spin less the clean slab's, of -0.01 eV. SiCl3* had the program's warning on its electronic state: unconfirmed state. TiCpCl2* has no spin in r²SCAN+rVV10, which would make the slab a stronger magnet. Its energy includes rev-vdW-DF2's change with spin less the clean slab's, of -0.05 eV. TiCpCl2* had the program's warning on its electronic state: unconfirmed state. TiCpCl2* has a ring that lies on the slab, and holds its Ti by only one carbon, so it's well on the way to splitting. SiCl4* has no spin in r²SCAN+rVV10, which would make the slab a stronger magnet. Its energy includes rev-vdW-DF2's change with spin less the clean slab's, of -0.02 eV. SiCl4* had the program's warning on its electronic state: unconfirmed state.", "rev-vdW-DF2": -0.17, "r²SCAN+rVV10": 0.01, "optB88-vdW": -0.01, "RPBE": 0.42}]}, {"quantity": "the barrier, as the rise from the reactants to the highest of them, the top and the products, in eV"}]}